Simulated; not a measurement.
{"formula": "Y2C2Se", "space_group": "C2/c", "property": "optical response and colour of a metal", "method": {"name": "r²SCAN", "program": "dft", "known_error": "In our tests on 21 metals, its reflectance near 633 nm missed the measured one by 4 percentage points in the median, but by 19 to 28 in copper, TiN and AuAl₂, and in an earlier test by 38 in VN."}, "notes": ["The spectrum is that of independent particles, without local fields or spin–orbit coupling. The free electrons' damping isn't calculated, but taken as 0.1 eV. The transitions between bands are smeared by 0.1 eV, and their lifetimes, which would smooth peaks and dips, are left out.", "The lowest plasmon is taken as the first energy at which ε₁ rises through zero with an ε₂ under 2, or under 5 if that zero is sharp. The strongest peak of energy loss can lie far higher. Over 8 eV ε₁ often grazes zero, so the plasmon can be many eV wide, and another zero could have counted. Its energy hasn't been tested against measurement."], "values": {"unscreened_plasma_energy_of_free_electrons_eV": 1.98, "least_unscreened_plasma_energy_over_polarisations_eV": 1.05, "polarisation_of_plasmon_and_onset": "in the direction in which the crystal conducts best", "lowest_plasmon_eV": 16.01, "interband_onset_eV": null, "reflectance_percent": {"450 nm": 30, "550 nm": 36, "633 nm": 47, "650 nm": 48}, "permittivity_at_633_nm": {"ε1": 2.0, "ε2": 3.9}, "interband_ε2": {"0.5 eV": 60, "0.75 eV": 32, "1 eV": 16, "1.25 eV": 8.8, "1.5 eV": 7.9, "2 eV": 3.8, "3 eV": 7.3, "5 eV": 6.1}, "colour_CIELAB": {"L*": 68, "a*": 7, "b*": 10, "C*": 13}, "sunlight_absorbed_by_an_opaque_piece_percent": 54, "daylight_through_a_10_nm_film_percent": 57, "width_of_hyperbolic_range_eV": 1.39, "absorption_of_a_small_sphere_in_water_um2_per_um3": {"400 to 700 nm": 26, "700 to 1350 nm": 5.7}, "mean_interband_ε2_from_800_to_2500_nm": 22}, "structure": {"cell": {"a": 13.625, "b": 4.021, "c": 6.852, "beta": 102.79}, "sites": [["Y", "8f", 0.144, 0.1863, 0.1405], ["C", "8f", 0.2266, 0.3725, 0.534], ["Se", "4e", 0, 0.7168, 0.25]], "relaxed_in": "r²SCAN", "starting_structure": "a calculated one from the Alexandria database"}, "ground_state": {"method": "r²SCAN", "program": "dft", "energy_above_hull_meV_per_atom": 33, "magnetic_order": "none"}, "notes_on_the_results": {"notes": ["A reflectance is a flat surface's at normal incidence, and the colour is that of its mirror reflection in daylight. They and ε are means over polarisations. The film is free-standing, and the sunlight is AM1.5G. The sphere is far smaller than the wavelength, and a value for a range is a mean over photon energy.", "The crystal is so anisotropic that the film is calculated from the whole tensor of ε, and not from its mean. The film's value is the daylight that passes through flat grains which are much wider than the wavelength, averaged over all their orientations, for unpolarised light that falls face on. A single crystal 10 nm thick would pass 45 to 68%, depending on its orientation. A film whose grains are far smaller than its thickness would pass 56%, by Bruggeman's effective medium. We haven't tested either model of the grains against a measured film, and grains of a size between them can give a value outside both.", "The free electrons' plasma energy is 1.98 eV (2.5 along b, 2.0 at 14° from c and 1.1 at 26° from a). The plasmon is given for light polarised in the direction in which the crystal conducts best. That polarisation's ε₁ first rises through zero at 0.24 eV, but with an ε₂ of 167 that is too damped to count as a plasmon. The lowest zero that is sharp, or has little loss, is the plasmon at 16.01 eV.", "Up to 8 eV, the mean ε₂ of the transitions between bands has a local peak of 7.3 at 3.0 eV. For light polarised in the direction in which the crystal conducts best, the ε₂ of the transitions between bands is already over 1 at 0.3 eV, the lowest energy that is looked at, so no onset is given. A clear window, in which it stays under 1 just above the plasmon, is looked for only where the plasmon lies under 5 eV.", "At 633 nm, by axis, ε is −5.8 + 2.8i along b, −0.38 + 6.3i at 4° from c and 12 + 2.7i nearly perpendicular to the bc plane. Depending on the polarisation, the reflectance runs from 32 to 74%, a contrast of 42 points.", "Between 0.5 and 5 eV, a small sphere of it in water absorbs with its most prominent peak at 2.14 eV, where its cross-section for each volume is 40 μm² per μm³ and ε is −3.4 + 2.5i for the polarisation that absorbs most. The sphere's plasmon needs ε₁ near −3.5 and a small ε₂.", "From 0.83 eV to 2.22 eV the crystal is hyperbolic: ε₁ is negative for one polarisation and positive for another, and in both larger in size than ε₂. The loss matters least at 1.68 eV, where ε is −11 + 4.3i along b and 11 + 2.5i nearly perpendicular to the bc plane. Its lower end is set by the negative ε₁, and just beyond it ε is −56 + 57i along b. Its upper end is set by the negative ε₁, and just beyond it ε is −2.5 + 2.6i along b.", "The remaining notes are on the crystal's structure and ground state.", "The crystal lies 33 meV per atom above another structure of this formula, one from our own calculations in space group C2/m."]}, "run_times": {"this_property": ["r²SCAN single point with independent-particle optics (10 atoms, 392 k-points, 196-point k-mesh for the optics, 121 bands, k·p interpolation between the k-points): 32 s on 16 vCPUs (AMD EPYC)."]}}